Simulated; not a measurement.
{"material": "amorphous Sn₆₈In₂₁Zn₁₁ oxide", "family": "amorphous oxide semiconductors", "design": {"base": "Sn", "second": "Zn", "second_percent": 11, "third": "In", "third_percent": 21, "fourth": null, "fourth_percent": 0}, "nominal_atomic_percent": {"In": 7.54, "O": 64.09, "Sn": 24.42, "Zn": 3.95}, "method": "One cell of this glass, which learned potentials quenched from the melt and DFT then relaxed. One cell's values scatter about the glass's. Springs kept the hot anions from pairing. So fast a quench leaves more disorder than a real glass has, and the composition may really crystallise or unmix. VASP then calculated the cells in r²SCAN+rVV10 at one k-point, without spin. A cell counts as relaxed if no force is over 0.15 eV/Å. A learned potential proposes how the ions follow a strain or a field, and directions in which it slides are pinned. That can leave one cell's modulus a fifth too high. The moduli are Voigt's averages, an upper bound. Neighbours are counted within 1.32 times the cation's usual distance to its three nearest anions, and their means are over the cations. The mean bond length averages each kind of bond's median. The formation energy is from the elements' crystals and molecules, whose runs had their own cutoff and k-meshes, with no correction. The electrons' responses are plain r²SCAN's. The spectrum is of independent electrons on a finer mesh, with the empty bands raised by HSE06's shift. Tauc's line is fitted where α is 30,000 to 200,000 per cm, and no gap is given where it ends well below the cells' lowest transitions. The index is at 633 nm, from ε∞ in a finite field, with that spectrum's dispersion.", "check_against_measurements": {"summary": "Against measurements on dense films and bulk glasses of oxides and oxynitrides, this method's mean error, and its root-mean-square error in a change, were: density 1% low and 5% (45 cases); Young's modulus 18% low and 21% (29 cases); index 1% high and 3% (34 cases); dielectric constant κ 3% low and 37% (76 cases); Tauc gap 13% low and 23% (31 cases, and 1 with no value). Over amorphous materials of all sorts, they were 1% high and 2% for 50 bond lengths, and 1% high and 13% for 53 coordination numbers. No formation energy or thermal conductivity was compared.", "properties": {"density": {"bar": "met", "least_change_taken_as_resolved": "12%"}, "Young's modulus": {"bar": "missed, with an error in a change of 21% (23% among films), against a bar of 11% and 64% for predicting no change", "least_change_taken_as_resolved": "26%"}, "refractive index": {"bar": "missed, with an error in a change of 4.1% among films, against a bar of 3.5% and 19% for predicting no change", "least_change_taken_as_resolved": "7%"}, "dielectric constant κ": {"bar": "missed, with an error in a change of 37% (45% among films), against a bar of 15% and 90% for predicting no change", "least_change_taken_as_resolved": "57%"}, "mean bond length": {"bar": "missed, with an error in a change of 2.7% among films, against a bar of 2% and 22% for predicting no change", "least_change_taken_as_resolved": "4%"}, "mean coordination number": {"bar": "missed, with an error in a change of 13% (15% among films), against a bar of 10% and 69% for predicting no change", "least_change_taken_as_resolved": "17%"}}}, "atoms_in_the_cell": {"In": 8, "O": 64, "Sn": 24, "Zn": 4}, "density_g_per_cm3": 6.634, "youngs_modulus_gpa": 134.935, "mean_coordination": 5.806, "mean_bond_length_angstrom": 2.09, "formation_energy_ev_per_atom": -1.759, "bulk_modulus_gpa": 131.955, "shear_modulus_gpa": 50.744, "failures": [], "structure_from_the_learned_potential": {"cubic_cell_side_angstrom": 10.821, "positions_angstrom": {"In": [[6.791, 1.243, 10.612], [7.07, 3.923, 8.103], [0.666, 3.61, 3.808], [8.106, 9.186, 0.011], [7.062, 5.884, 10.73], [2.178, 6.739, 3.073], [7.86, 10.046, 3.27], [7.16, 2.006, 5.051]], "O": [[4.45, 9.475, 9.992], [3.409, 3.241, 1.328], [2.237, 9.799, 8.293], [5.754, 4.755, 9.596], [9.357, 10.561, 9.443], [3.797, 0.3, 1.018], [0.325, 5.739, 0.037], [0.097, 1.487, 5.347], [0.457, 7.725, 2.361], [3.594, 3.426, 7.481], [2.143, 8.89, 0.296], [0.778, 7.146, 7.422], [3.02, 6.252, 1.09], [9.685, 8.901, 7.325], [4.016, 10.076, 3.604], [6.889, 10.417, 1.25], [6.303, 8.744, 3.647], [9.101, 2.941, 8.772], [7.109, 8.67, 7.137], [3.084, 6.081, 6.735], [10.449, 2.429, 2.486], [6.149, 2.138, 8.834], [8.763, 4.677, 0.558], [1.314, 4.947, 2.431], [9.676, 9.667, 4.476], [8.781, 1.796, 0.356], [5.153, 8.028, 1.261], [5.481, 2.462, 6.135], [4.767, 1.926, 3.485], [4.139, 7.013, 3.741], [0.478, 1.538, 8.034], [8.429, 1.276, 3.475], [5.71, 5.45, 7.067], [7.844, 7.214, 1.593], [3.155, 1.144, 6.222], [10.289, 4.229, 5.422], [6.77, 10.785, 5.023], [6.898, 7.752, 9.751], [4.507, 4.413, 4.244], [6.917, 10.372, 9.231], [5.023, 10.393, 7.237], [6.557, 2.672, 1.31], [5.842, 5.32, 1.66], [2.2, 2.178, 3.802], [4.034, 7.246, 8.852], [0.985, 6.764, 4.824], [8.473, 1.192, 6.724], [4.438, 8.126, 6.226], [1.281, 10.602, 2.731], [1.508, 9.315, 5.816], [9.573, 10.289, 1.92], [2.615, 4.734, 9.538], [0.354, 4.247, 7.862], [7.458, 3.678, 3.64], [8.055, 3.718, 6.277], [3.244, 1.494, 9.234], [9.185, 6.72, 5.842], [6.675, 6.211, 4.525], [8.471, 5.635, 8.801], [2.031, 4.095, 5.356], [9.51, 5.268, 3.07], [9.89, 8.143, 0.18], [0.585, 3.142, 10.39], [0.886, 0.268, 0.015]], "Sn": [[2.021, 4.509, 0.608], [10.58, 8.268, 5.625], [9.958, 2.632, 6.819], [5.668, 8.876, 8.518], [3.078, 0.834, 2.757], [8.342, 10.307, 7.68], [10.315, 1.416, 9.923], [8.515, 2.97, 2.002], [3.697, 7.698, 10.808], [4.175, 5.162, 8.394], [2.737, 10.621, 10.096], [5.09, 3.59, 2.356], [10.423, 0.604, 3.573], [2.528, 8.16, 7.199], [5.159, 9.718, 5.208], [0.391, 9.398, 1.198], [4.575, 1.519, 7.71], [9.861, 6.476, 1.511], [1.036, 5.444, 6.381], [3.622, 2.833, 5.199], [6.055, 6.99, 2.731], [8.448, 5.16, 4.782], [4.795, 6.097, 5.418], [10.044, 4.596, 9.617]], "Zn": [[1.453, 0.294, 6.701], [8.463, 7.237, 7.63], [1.953, 2.972, 8.639], [5.111, 9.863, 1.836]]}}, "structure_relaxed_by_dft": {"cubic_cell_side_angstrom": 10.815, "positions_angstrom": {"In": [[6.765, 1.235, 10.609], [7.059, 3.915, 8.096], [0.662, 3.62, 3.799], [8.102, 9.176, 0.025], [7.053, 5.878, 10.727], [2.182, 6.743, 3.068], [7.853, 10.039, 3.27], [7.155, 2.009, 5.049]], "O": [[4.452, 9.47, 9.985], [3.402, 3.239, 1.344], [2.236, 9.791, 8.287], [5.745, 4.745, 9.594], [9.364, 10.54, 9.429], [3.802, 0.314, 1.003], [0.324, 5.739, 0.038], [0.084, 1.46, 5.352], [0.457, 7.732, 2.371], [3.586, 3.421, 7.474], [2.149, 8.876, 0.3], [0.788, 7.141, 7.437], [3.024, 6.244, 1.087], [9.691, 8.9, 7.302], [4.003, 10.089, 3.599], [6.884, 10.412, 1.257], [6.299, 8.741, 3.668], [9.085, 2.941, 8.769], [7.109, 8.648, 7.135], [3.084, 6.073, 6.728], [10.441, 2.431, 2.476], [6.141, 2.132, 8.827], [8.757, 4.662, 0.565], [1.312, 4.951, 2.426], [9.672, 9.656, 4.458], [8.763, 1.778, 0.349], [5.155, 8.024, 1.268], [5.478, 2.464, 6.133], [4.767, 1.923, 3.484], [4.142, 7.007, 3.732], [0.476, 1.539, 8.025], [8.424, 1.276, 3.469], [5.711, 5.447, 7.063], [7.852, 7.223, 1.604], [3.159, 1.128, 6.204], [10.28, 4.214, 5.422], [6.769, 10.783, 5.037], [6.885, 7.745, 9.761], [4.5, 4.411, 4.245], [6.914, 10.366, 9.223], [5.017, 10.383, 7.239], [6.543, 2.669, 1.305], [5.843, 5.323, 1.662], [2.184, 2.169, 3.811], [4.036, 7.235, 8.848], [0.985, 6.754, 4.82], [8.467, 1.197, 6.727], [4.431, 8.125, 6.214], [1.282, 10.602, 2.714], [1.513, 9.303, 5.801], [9.558, 10.279, 1.903], [2.611, 4.729, 9.531], [0.345, 4.256, 7.864], [7.459, 3.68, 3.626], [8.042, 3.723, 6.271], [3.237, 1.49, 9.227], [9.181, 6.714, 5.836], [6.674, 6.2, 4.523], [8.466, 5.636, 8.803], [2.028, 4.089, 5.354], [9.522, 5.291, 3.085], [9.893, 8.135, 0.175], [0.581, 3.135, 10.391], [0.886, 0.267, 0.009]], "Sn": [[2.02, 4.506, 0.606], [10.575, 8.26, 5.607], [9.951, 2.635, 6.817], [5.671, 8.867, 8.515], [3.074, 0.855, 2.736], [8.341, 10.295, 7.672], [10.303, 1.408, 9.913], [8.502, 2.955, 1.989], [3.707, 7.691, 10.803], [4.17, 5.156, 8.385], [2.737, 10.607, 10.087], [5.094, 3.594, 2.363], [10.421, 0.607, 3.559], [2.528, 8.16, 7.195], [5.144, 9.73, 5.204], [0.393, 9.393, 1.188], [4.569, 1.514, 7.704], [9.862, 6.477, 1.512], [1.043, 5.444, 6.384], [3.617, 2.83, 5.198], [6.062, 6.993, 2.735], [8.442, 5.156, 4.779], [4.793, 6.097, 5.415], [10.036, 4.59, 9.615]], "Zn": [[1.436, 0.303, 6.665], [8.469, 7.226, 7.627], [1.943, 2.967, 8.634], [5.109, 9.863, 1.843]]}}, "run_times": ["melt and quench on the learned potential PET-MAD-S 1.6 (with VASP's single points, to correct its pressure), 6 runs (98 to 103 atoms): 3,775 to 6,752 s each on 16 vCPUs (AMD EPYC).", "r²SCAN+rVV10 relaxation in VASP, 6 runs (98 to 103 atoms): 731 to 1,714 s each on 16 vCPUs (AMD EPYC).", "r²SCAN response to a field in VASP, 4 runs (103 atoms): 1,573 to 3,912 s each on 16 vCPUs (AMD EPYC, Intel Xeon).", "r²SCAN+rVV10 force constants in VASP, 4 runs (103 atoms): 1,468 to 1,996 s each on 16 vCPUs (AMD EPYC, Intel Xeon).", "r²SCAN+rVV10 elastic constants in VASP, 6 runs (98 to 103 atoms): 2,245 to 8,987 s each on 16 vCPUs (AMD EPYC, Intel Xeon).", "HSE06 levels in VASP, 4 runs (103 atoms): 252 to 466 s each on 16 vCPUs (AMD EPYC, Intel Xeon).", "r²SCAN optical spectrum in VASP, 4 runs (103 atoms): 1,502 to 2,327 s each on 16 vCPUs (AMD EPYC, Intel Xeon)."]}